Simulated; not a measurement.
{"material": "amorphous Al₅₆Lu₃₃Ti₁₁ oxide", "nominal_atomic_percent": {"Al": 21.92, "Lu": 12.92, "O": 60.86, "Ti": 4.31}, "how_its_cells_were_made": "The learned potential PET-MAD-S 1.6 cooled 6 melts of about 100 atoms (starting temperature 3300 to 4200 K) at 72 to 93 K/ps, with its pressure corrected to DFT's, to 45% of their starting temperature, and then to 300 K in a few ps. VASP, in r²SCAN+rVV10 without spin, then relaxed each glass's atoms and volume at 0 K. Springs kept the hot anions from pairing. So fast a quench leaves more disorder than a real glass has, and the composition may really crystallise or unmix.", "cell": "Number 1 of 6. One cell's values scatter about the glass's.", "atoms_in_the_cell": {"Al": 21, "Lu": 13, "O": 59, "Ti": 4}, "structure": {"method": "A learned potential's quench, last relaxed in r²SCAN+rVV10 by our DFT code.", "cubic_cell_side_angstrom": 10.433, "positions_angstrom": {"Al": [[0.9, 8.88, 5.26], [9.11, 8.2, 3.19], [6.3, 3.45, 9.4], [5.56, 0.69, 10.16], [3.22, 7.31, 8.91], [6.34, 7.65, 3.77], [6.16, 4.59, 6.56], [2.39, 2.15, 10.37], [2.13, 3.29, 5.65], [5.39, 4.76, 3.52], [7.26, 2.2, 2.34], [5.72, 0.13, 2.84], [10.33, 1.39, 9.59], [7.39, 6.37, 8.75], [5.24, 8.74, 6.43], [2.1, 9.33, 0.6], [0.95, 6.26, 4.11], [3.34, 0.86, 5.04], [3.67, 3.05, 8.05], [3.9, 4.69, 0.56], [8.71, 3.72, 7.78]], "Lu": [[8.79, 6.49, 6.2], [8.87, 9.39, 0.54], [7.7, 0.25, 8.18], [3.36, 6.15, 6.13], [7.4, 5.25, 1.28], [5.25, 8.13, 0.52], [0.33, 8.12, 8.28], [3.41, 8.74, 3.63], [9.22, 3.5, 4.65], [0.29, 0.66, 2.79], [3.1, 10.4, 8.12], [1.15, 4.78, 8.69], [0.13, 0.95, 6.8]], "O": [[4.15, 10.09, 6.22], [3.87, 6.43, 10.27], [3.98, 4.98, 2.5], [6.74, 6.76, 10.3], [3.03, 1.86, 6.6], [9.91, 10.13, 4.99], [8.8, 7.32, 1.69], [2.67, 4.22, 7.05], [6.98, 9.79, 10.06], [0.49, 8.62, 0.93], [6.67, 3.64, 3.17], [6.71, 6.19, 7.11], [4.37, 7.74, 7.61], [1.94, 0.63, 0.92], [10.36, 7.74, 6.24], [6.88, 9.47, 6.5], [9.7, 10.12, 8.87], [5.58, 4.21, 0.33], [9.75, 5.52, 4.47], [0.55, 3.05, 10.28], [1.91, 10.21, 4.33], [5.31, 3.75, 7.87], [8.96, 2.18, 2.98], [5.98, 1.16, 1.46], [3.01, 3.16, 1.31], [8.74, 7.36, 8.36], [5.03, 7.78, 4.93], [7.69, 4.53, 8.99], [9.93, 4.86, 7.36], [7.75, 3.85, 6.25], [0.54, 6.36, 9.98], [1.46, 1.35, 8.74], [9.55, 4.94, 1.36], [2.23, 8.74, 9.36], [9.7, 1.02, 0.76], [6.96, 0.81, 3.87], [7.9, 8.04, 4.49], [2.22, 7.46, 4.94], [5.04, 4.86, 5.25], [6.33, 6.16, 2.94], [0.31, 7.92, 3.62], [8.89, 9.84, 2.65], [3.96, 1.71, 9.35], [1.39, 9.65, 6.9], [7.91, 3.06, 0.88], [4.28, 0.26, 3.68], [1.38, 5.77, 2.38], [2.01, 4.87, 4.69], [9.27, 2.16, 8.34], [3.29, 8.53, 1.6], [0.74, 2.95, 2.64], [5.89, 8.84, 2.54], [8.36, 1.12, 6.23], [4.5, 9.74, 9.8], [2.97, 3.94, 9.52], [2.04, 6.58, 7.85], [0.47, 2.65, 5.61], [6.55, 1.75, 9.12], [2.95, 2.56, 4.2]], "Ti": [[9.75, 3.14, 1.3], [2.39, 3.84, 2.9], [0.19, 6.64, 1.26], [8.01, 10.27, 5.05]]}}, "density": {"method": "The volume that VASP's r²SCAN+rVV10 gave after the learned potential's quench.", "known_error": "It was 4% from the measured density (root mean square) in 45 oxide glasses and dense films.", "g_per_cm3": 5.81}, "thermal_conductivity": {"method": "Calculated by the harmonic theory of Allen and Feldman, in r²SCAN+rVV10 without spin, by our plane-wave PAW DFT code. That relaxed the cell's atoms again at its volume, to 0.003 eV/Å, and found its force constants by perturbation theory, at 500 eV and Γ. They were interpolated to 4×4×4 wavevectors, with the long-ranged forces of the Born charges. A mode's diffusivity sums its couplings to the others by the heat flux, and we gave that sum's delta function a Gaussian's standard deviation of 1.3 meV, which is four spacings of the lower half of the modes. The modes have Bose–Einstein statistics, and the structure is frozen at every temperature. Anharmonicity, the long free paths of sound waves, any electrons' heat and a film's interfaces are left out.", "known_error": "It usually reads low, and it failed its check on films. For about 55 bulk oxide glasses at room temperature, it gave a median 0.8 of the measured value, and 0.65 to 1.1 for eight in ten. About a quarter of those were measured as diffusivities, which we multiplied by our own heat capacities. For 19 oxide and nitride films the median was 0.8 too, but that range was 0.5 to 1.6, and it predicted the changes between one laboratory's films no better than assuming none. In–Zn and In–Ga–Zn oxides read 0.45 to 0.75, and no oxide of Hf or Zr could be checked. Other temperatures are nearly unchecked, and the cold values can be much lower still, as Si₃N₄'s was at 100 K.", "at_300_k_w_per_m_k": 0.921, "along_x_y_and_z_at_300_k_w_per_m_k": [0.92, 0.924, 0.919], "by_temperature_w_per_m_k": {"100 K": 0.376, "150 K": 0.571, "200 K": 0.724, "250 K": 0.838, "300 K": 0.921, "400 K": 1.03, "500 K": 1.09, "600 K": 1.13}}, "dielectric_response": {"method": "Perturbation theory in r²SCAN+rVV10 by our DFT code, on a shifted 2×2×2 mesh, with the ions' part from the harmonic modes at Γ. One soft mode can dominate that part in a cell.", "known_error": "These weren't themselves checked against measurements. In 356 oxide cells both constants were a median 2% above those of a method in VASP, whose static constant erred by about 25% against measured oxides. That one was 1.6 to 1.8 times too high for five of nine films with much La or Zr, and only 0.4 to 0.6 of the four highest measured constants, those of Nb₂O₅, SrTa₂O₆, LaLuO₃ and a bismuth borate.", "electronic_dielectric_constant": 3.53, "static_dielectric_constant": 13.1, "mean_born_charges_e": {"Al": 2.85, "Lu": 3.56, "O": -2.1, "Ti": 4.37}}, "run_times": ["r²SCAN+rVV10 relaxation, perturbation theory with a field and Allen–Feldman sums in our DFT code (97 atoms): 451 s on 16 vCPUs (AMD EPYC)."]}